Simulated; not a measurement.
{"fragment": "H", "formula": "H", "covered_by": "Si*, 18 in the cell, or 14.5 a nm²", "face": "tetragonal WSi₂(112)", "about": "Part of a network of reactions for the thermal atomic layer deposition of WSi2 on itself. The slab was cut from the crystal at rev-vdW-DF2's lattice (a = 3.226, c = 7.858 Å), and is 8.4 Å thick, with its lowest 57% of atoms held and Si outermost. In rev-vdW-DF2 it had the lowest surface energy of 19 endings of 9 low-index faces that aren't polar, each in its smallest cell, at chemical potentials midway between those of the film's equilibria with its two neighbouring solids. In rev-vdW-DF2's tests of this slab with Cl, CO and an adatom, a finer k-mesh than the energies' moved an energy of adsorption by up to 0.005 eV (0.3%), a wider cell (where the site was the same) by 0.04 eV (2.4%), and more held layers by 0.09 eV (5.5%), where the percentages are of those energies' mean size. Its outer atoms shift off their symmetric places, in patterns that lie within 0.02 eV a cell of one another. The film is taken to be this form of the crystal, though it may grow in another, or be amorphous.", "method": "Plane-wave PAW DFT in our DFT code. rev-vdW-DF2 made the structures and vibrations, from starts that learned potentials proposed, and r²SCAN+rVV10, optB88-vdW and RPBE are single points on those structures. optB88-vdW is close kin to rev-vdW-DF2, so their agreement shows little. RPBE has no dispersion, so it binds large fragments too weakly, to the slab and to each other. A star marks what is adsorbed. Energies are electronic, with no zero-point energy unless they say so. PET-MAD ran with D3 dispersion. The slab is W24Si60, with its lowest 48 atoms held, in a cell of 1.24 nm² by 25 Å, with a dipole correction. Its k-mesh is 2×2 shifted for structures and 3×3 for energies, which are extrapolated from a Gaussian smearing of 0.2 eV. Each energy had a search for lower electronic states. rev-vdW-DF2's also tested for a magnet, and the other methods have spin only where it found one. In a bond or a structure the slab's atoms are marked (s) and the layer's (l), and z is from the slab's highest atom under the layer alone. Atoms count as bonded within 1.22 times the sum of their covalent radii plus 0.1 Å, and hollows of different stacking aren't told apart. Wavenumbers are with the slab held still, so by the reduced mass the stretch of a bond to one of its atoms is too low, by up to about half where that atom is much the lighter. The layer is held still too, so the stretch of a heavy atom's bond to one of its light atoms can be several times too low. The layer serves as the surface. Its atoms stay near their places in the lowest arrangement found in which all touch the slab, and none of the slab's moves by over about 1.8 Å. Each energy is taken against that layer alone. Whatever the equation names is added to the whole layer. Whether such a layer would form, or last at a process's temperature, isn't tested here.", "the_layer_alone_in_rev-vdW-DF2": {"copies_by_their_bonds": {"Si to 1 Si": 7, "Si to 2 Si and 1 W": 6, "Si to 2 Si": 2, "Si to 1 Si and 1 W": 1, "Si to 3 Si and 1 W": 1, "Si to 3 Si": 1}, "contacts_of_bonding_length_between_copies": {"Si–Si": 27}, "it_rebuilds_the_face": "It moves atoms of the slab by up to about 1.4 Å."}, "known_errors": ["Against 9 binding energies of H, O and small molecules on Ru, Rh and Ir, derived from measurements, the mean absolute error was 0.33 eV (29% of the mean size) in rev-vdW-DF2, 0.49 (43%) in r²SCAN+rVV10, 0.33 (29%) in optB88-vdW and 0.29 (25%) in RPBE. In rev-vdW-DF2, all of them were too strong. RPBE's error is mostly that of NH₃ and two alkanes, which it binds too weakly or not at all. In rev-vdW-DF2, 7 differences between them of over 0.2 eV (0.61 on average) were 25% off, and 100% had the right sign. So rev-vdW-DF2 missed our pass mark (0.2 eV and 25%, with differences under 50% off and 85% right in sign). Trends between faces are barely tested. No measured case had a halogen, a precursor or a large ligand, or was on Mo or a compound.", "That check is of clean faces. Among spectators only two values were checked, water's binding among O on Ru and CO's barrier to burning among O on Rh (with 0.44 of a layer, against the measured 0.5), and the mean absolute error was 0.18 eV (20% of the mean size) in rev-vdW-DF2, 0.33 (37%) in r²SCAN+rVV10, 0.18 (21%) in optB88-vdW and 0.27 (30%) in RPBE. These are too few for a pass.", "A lower arrangement may exist. A fragment that is no step's reactant has seldom had such a start.", "Of 161 random states and tops on covered faces, a search twice as long from another seed found one lower by over 0.1 eV for 29 (18%), by 1.12 eV at most, and only a higher one for 25. It found one for 1 of the 2 that had none.", "In 14 random cases with no spin in the narrower cells, VASP's r²SCAN+rVV10 gave the saddles' heights over their two ends within 0.008 eV of this program's on average (1.0% of their mean size), and 0.04 eV at worst."], "search": "The learned potential PET-MAD relaxed 32 starts. Another learned potential relaxed the lowest again, with more starts. DFT relaxed 3 of the proposed structures.", "reaction": "0.5 H2(g) → H*", "its_energy_eV": {"covered": {"rev-vdW-DF2": -0.7, "r²SCAN+rVV10": -0.79, "optB88-vdW": -0.86, "RPBE": -0.63, "range": "0.23 eV, 31% of their mean size (0.16 eV without RPBE)", "signs": "agree"}, "clean": {"rev-vdW-DF2": -0.57, "r²SCAN+rVV10": -0.68, "optB88-vdW": -0.58, "RPBE": -0.52}}, "rise_from_the_clean_face_eV": {"rev-vdW-DF2": -0.13, "r²SCAN+rVV10": -0.1, "optB88-vdW": -0.28, "RPBE": -0.11, "range": "0.18 eV, 116% of their mean size (0.18 eV without RPBE)", "signs": "agree"}, "in_rev-vdW-DF2": {"bonded": "H to 1 Si", "bonded_on_the_clean_face": "H to 1 Si", "bonds_to_the_slab_Å": {"H1–Si(l)": [1.5]}, "bader_charge_e": -0.62, "work_function_eV": {"the_layer_alone": 4.77, "with_it": 4.75}, "wavenumbers_cm-1": "498 602 2045", "structure_Å": "H1 0.00 0.00 3.94; Si(l) -0.26 0.73 2.65"}, "notes_on_the_results": {"doubts": ["H* moves an atom of the slab or the layer by 1.5 Å, so it doesn't simply lie on the face as that was cut."]}, "run_times": ["a search for a fragment's layers with the learned potential PET-MAD (113 atoms): 3,032 s on 16 vCPUs (AMD EPYC).", "anneals by molecular dynamics, and relaxations with a learned potential, and not DFT (102 atoms): 103 s on one shared H100.", "relaxations with a learned potential, and not DFT, 2 runs (102 to 103 atoms): 2 to 9 s each on one shared H100.", "rev-vdW-DF2 relaxation of a slab in our DFT code, 8 runs (102 to 103 atoms): 54 to 252 s each on 16 vCPUs (AMD EPYC, Intel Xeon).", "rev-vdW-DF2 single point on a slab in our DFT code, with a search for lower electronic states, 3 runs (102 to 103 atoms): 84 to 554 s each on 16 vCPUs (AMD EPYC, Intel Xeon).", "a search for a fragment's poses with the learned potential PET-MAD (103 atoms): 100 s on 16 vCPUs (AMD EPYC).", "r²SCAN+rVV10 single point on a slab in our DFT code, with a search for lower electronic states, 2 runs (102 to 103 atoms): 127 to 140 s each on 16 vCPUs (AMD EPYC).", "optB88-vdW single point on a slab in our DFT code, with a search for lower electronic states, 2 runs (102 to 103 atoms): 51 to 58 s each on 16 vCPUs (AMD EPYC).", "RPBE single point on a slab in our DFT code, with a search for lower electronic states, 2 runs (102 to 103 atoms): 34 to 94 s each on 16 vCPUs (AMD EPYC, Intel Xeon).", "rev-vdW-DF2 force constants of an adsorbate by finite differences in our DFT code (103 atoms): 83 s on 16 vCPUs (AMD EPYC)."]}